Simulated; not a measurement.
{"formula": "TaMo2B2", "space_group": "P4/mbm", "property": "orbital make-up of the electronic states", "method": {"name": "r²SCAN, with Löwdin's projections of the states", "program": "our DFT code", "known_error": "In our tests on 61 crystals, our DFT code and VASP agreed within 0.05 eV on a centre and 1 point on a share nine times in ten, but another choice of orbitals often changes a share by 10 to 60% of itself, and typically moves a centre by 0.1 eV, or by 0.3 for an early metal's d and 0.7 for a metal's p."}, "notes": ["Our DFT code projects the states on free atoms' orbitals, made orthogonal by Löwdin's method, and our own script averages over energy, so counts and shares are approximate.", "A shell's centre is the mean energy of the middle 80% of its filled states, over all its element's atoms, and its marks are the means around their 10% and 90% points. Its count includes its share of the bonds, so a formally empty shell has one too.", "Energies are from the Fermi level, and states are counted down to −17 eV. A shell may have gaps between its marks, so its centre is a mean and needn't be a level. Weight in a distant band can pull a mark far out, and the centre too.", "Densities of states are of both spins, and are converged to about 5%, except beside narrow peaks and in dips. Those at the Fermi level are averaged over about 0.1 eV, so beside a steep edge they take in its tail.", "The rest of the states lies in shells that aren't named, such as most elements' outer s, or in no orbital, as between the atoms. Most metals' empty p shells aren't projected on, so their neighbours' counts and shares take in part of that weight.", "These states are calculated without spin–orbit coupling, which would split Ta 5d."], "values": {"filled_shells": {"Ta 5d": {"electrons_per_atom": 3.8, "centre_eV": -3.46, "lower_mark_eV": -6.7, "upper_mark_eV": -1.0}, "Mo 4d": {"electrons_per_atom": 5.2, "centre_eV": -3.64, "lower_mark_eV": -7.0, "upper_mark_eV": -1.2}, "B 2p": {"electrons_per_atom": 2.5, "centre_eV": -4.7, "lower_mark_eV": -7.9, "upper_mark_eV": -2.5}}, "states_at_the_fermi_level_per_eV_per_atom": 0.48, "mean_states_per_eV_per_atom_in_ranges_from_the_fermi_level": {"−1.5 to 0 eV": 0.29, "−0.3 to 0 eV": 0.43, "0 to 0.3 eV": 0.46, "0 to 1.5 eV": 0.57}, "shares_at_the_fermi_level_percent": {"Mo 4d": 58, "Ta 5d": 28, "B 2p": 10, "the rest": 4}, "states_at_the_fermi_level_per_eV_per_atom_of_its_element": {"Ta 5d": 0.68, "Mo 4d": 0.7, "B 2p": 0.12}}, "structure": {"cell": {"a": 6.093, "c": 3.172}, "sites": [["Ta", "2a", 0, 0, 0], ["Mo", "4h", 0.1741, 0.6741, 0.5], ["B", "4g", 0.3894, 0.8894, 0]], "relaxed_in": "r²SCAN", "starting_structure": "a calculated one from the Materials Project"}, "ground_state": {"method": "r²SCAN", "program": "our DFT code", "energy_above_hull_meV_per_atom": 97, "magnetic_order": "none"}, "notes_on_the_results": {"notes": ["Within 1.5 eV of the Fermi level the density of states, per eV and atom and averaged over about 0.1 eV, is highest (0.70) at +1.15 eV. Within 1.5 eV of the Fermi level it is lowest (0.21) at −0.60 eV."]}, "run_times": {"this_property": ["Our DFT code, r²SCAN single point with density of states (10 atoms, 396 k-points, 2,541-point k-mesh for the density of states): 10 s on 16 vCPUs (AMD EPYC)."]}}